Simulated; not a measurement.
{"formula": "Sr4Al6O12(SO4)", "space_group": "I-43m", "property": "Seebeck coefficient against doping and temperature", "of": {"carriers": "holes"}, "method": {"name": "Boltzmann equation at a constant relaxation time, on HSE06's bands with spin–orbit coupling, as our own script fitted them to its levels and r²SCAN's", "program": "The DFT code and BoltzTraP2 26.3.1", "known_error": "In our only tests with gaps over 1 eV in r²SCAN, on three oxides and TiCoSb, whose gaps reach 2.2 eV, it fell short of all 14 measured coefficients, typically by a third."}, "notes": ["BoltzTraP2 interpolated the bands from 26 k-points that symmetry leaves distinct, and misses further points near the edges by about 3 meV.", "Each mass is that of one parabolic band with as many holes and the same conductivity or Seebeck coefficient.", "While one sign of carrier conducts, the coefficient depends on how the relaxation time changes with energy, and not on its length. The second set of values has scattering in proportion to the density of states, which in doped crystals missed measurements by more, nearly always falling short, and sometimes had the wrong sign.", "The highest power factor is sought among the dopings of 10¹⁷ to 10²¹ per cm³ that give the coefficient the carriers' own sign, and leave the Fermi level within 0.5 eV of the gap.", "Doping only moves the Fermi level in the static crystal's bands, which is crude at 10²¹ per cm³. Phonon drag and polarons are left out, and whether the crystal can be so doped or so heated isn't calculated.", "The remaining notes are on the crystal's structure and ground state.", "The gap in r²SCAN is typically 20 to 30% too narrow, by our tests."], "caution": "The crystal's structure or ground state is in some doubt; see the notes after the results.", "structure": {"cell": {"a": 9.494}, "sites": [["Sr", "8c", 0.2374, 0.2374, 0.2374], ["Al", "12d", 0.25, 0.5, 0], ["S", "2a", 0, 0, 0], ["O", "8c", 0.0899, 0.0899, 0.0899], ["O", "24g", 0.1588, 0.1588, 0.4902]], "relaxed_in": "r²SCAN", "starting_structure": "a calculated one from the Open Quantum Materials Database"}, "values": {"net_doping_per_cm3": [1e+18, 1e+19, 1e+20, 1e+21], "seebeck_coefficient_microvolt_per_K": {"300 K": [574, 377, 190, 60], "600 K": [666, 468, 274, 99], "900 K": [718, 520, 323, 137]}, "seebeck_coefficient_with_scattering_by_density_of_states_microvolt_per_K": {"300 K": [516, 320, 138, 25], "600 K": [607, 409, 215, 46], "900 K": [660, 462, 265, 79]}, "conductivity_over_relaxation_time_1e18_per_ohm_m_s": {"300 K": [0.014, 0.14, 1.3, 11], "600 K": [0.012, 0.12, 1.1, 9.0], "900 K": [0.0087, 0.087, 0.85, 6.7]}, "fermi_level_below_the_valence_band_top_eV": {"300 K": [-0.11, -0.05, 0.02, 0.16], "600 K": [-0.28, -0.16, -0.03, 0.14], "900 K": [-0.48, -0.3, -0.12, 0.09]}, "conductivity_mass_in_electron_masses": {"300 K": [2.0, 2.0, 2.1, 2.6], "600 K": [2.4, 2.4, 2.5, 3.1], "900 K": [3.2, 3.3, 3.3, 4.2]}, "seebeck_mass_in_electron_masses": {"300 K": [1.9, 1.9, 1.9, 2.0], "600 K": [1.9, 1.9, 1.9, 1.8], "900 K": [1.9, 1.9, 1.9, 1.8]}, "highest_power_factor_over_relaxation_time_1e10_W_per_m_K2_s": {"300 K": 5.2, "600 K": 11, "900 K": 14}, "doping_at_that_power_factor_per_cm3": {"300 K": 3e+20, "600 K": 4e+20, "900 K": 5e+20}, "seebeck_coefficient_at_that_power_factor_microvolt_per_K": {"300 K": 128, "600 K": 165, "900 K": 184}, "gap_of_these_bands_eV": 5.71}, "ground_state": {"method": "r²SCAN", "program": "dft", "energy_above_hull_meV_per_atom": 9, "magnetic_order": "none"}, "notes_on_the_results": {"notes": ["The bands are r²SCAN's, corrected by a fit to HSE06's own levels at 28 k-points. Near the edges the fit misses a point that is left out of it by about 1 meV, on average.", "The bands have a gap of 5.71 eV, against a gap of 4.62 eV in r²SCAN with spin–orbit coupling.", "Within 0.3 eV of their top, the valence bands have maxima at Γ (one valley).", "The remaining notes are on the crystal's structure and ground state.", "The crystal lies 9 meV per atom above another structure of this formula, in space group Aem2."]}, "run_times": {"this_property": ["r²SCAN+SOC single point with band energies, 4 runs (27 atoms, 3×3×3 k-mesh): from 13 s (bands at 3 k-points) to 49 s (bands at 28 k-points) on 16 vCPUs (AMD EPYC), summing to 1.9 min.", "Gaussian-process model of a hybrid's correction to the bands, 3 runs: 1 to 2 s each on 4 vCPUs (AMD EPYC), summing to 4 s.", "HSE06+SOC single point with band energies, 2 runs (27 atoms, 2×2×2 k-mesh, light settings): 72 s (bands at 7 k-points) and 2.5 min (bands at 18 k-points) on 32 vCPUs (AMD EPYC).", "BoltzTraP2, band interpolation and Boltzmann transport (27 atoms, 34 bands, 26 irreducible k-points): 7 s on 4 vCPUs (AMD EPYC).", "BoltzTraP2, band interpolation and search for valleys (27 atoms, 34 bands, 26 irreducible k-points): 2 s on 4 vCPUs (AMD EPYC).", "Together these used 2.5 vCPU-hours."]}}